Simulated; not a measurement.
{"property": "XPS core-level shifts at a defect", "host": "β-Si₃N₄", "formula": "Si3N4", "space_group": "P6_3/m", "defect": "Bi on a site of Si", "symbol": "Bi_Si(-1)", "charge": -1, "series": ["Core-level shifts of the host's atoms around a guest on a site of Si in β-Si₃N₄"], "method": "Every value is calculated by DFT, and not measured, in the plane-wave PAW program VASP 6.6.1. The cell has 168 sites, on a lattice from r²SCAN in our DFT code, with one mean-value k-point, a cutoff of 410 eV and the PAW files Bi_d, N and Si_GW. The start is the lowest state of this charge in an earlier search of many sites, shapes and spins, in r²SCAN and HSE06. Its relaxation is in the meta-GGA r²SCAN, as a closed shell. That state's bonds, charges and core levels are used to choose at most three atoms, within 5.5 Å of the defect. On that structure, r²SCAN, the screened hybrid HSE06 and the GGA PBEsol give each one's binding energy as the difference of two total energies (ΔSCF), without and with a whole core hole. Its electron leaves the cell, the valence electrons relax, and the atoms and the other core electrons are held. The hole has no spin, and there is no spin–orbit coupling. Such an energy holds a constant of the PAW file, so only its shift is given, from a reference in the same supercell. Our own code aligns each cell with the perfect one by its far atoms' core levels, and takes out the potential of a charged defect's images, as Kumagai and Oba's point charges (Phys. Rev. B 89, 195205) in the crystal's calculated static permittivity. Bader charges are from critic2, with the smooth valence density summed in the whole density's basins, so they can differ from all-electron ones. The warm-ups start from neutral atoms' density, which in a charged cell draws a harmless warning from VASP's mixer (BRMIX).", "definitions": "A positive shift is to a higher binding energy. It's that between two peaks of one sample, with one Fermi level, in the limit of few defects. A defect that moves the Fermi level also moves all the peaks together, which isn't counted. A charged defect's own potential is counted, with no screening by free carriers or by a nearby defect of the other sign. The initial-state part is from the Kohn–Sham core level in the ground state, and the screening part is the rest, which is negative where the electrons screen the hole better than at the reference. The final state is the one that an SCF with a closed shell reached, and there are no satellites, widths or intensities. Few atoms lie beside a dilute defect, so a shift doesn't show that its peak could be seen. A small v is a vacancy.", "lab_check": "This method missed its lab check, whose mark was a mean miss of 25%. On 36 shifts of a host's atom with one or two known bonds changed, r²SCAN's mean miss was 0.63 eV, or 56% of the measured shifts' mean size (59% in HSE06 and 52% in PBEsol). Of the 34 that were measured at 0.3 eV or more, it gave 33 the right sign and 1 almost no shift, but it gave the smaller shift of Si–H in silicon the wrong sign. All are lines of O, C, Si, Ge or As, so no metal's line was checked, and none was measured at a lone defect in a bulk crystal. They are of the same bond at a surface, at an interface or in a film, where its strain, screening and charge differ. Our shift was too large in 13 of the 14 where our defect was charged (mostly O–H), and too small in 15 of the 22 where it was neutral. On 6 shifts between two forms of a guest, mostly in heavily doped or implanted samples, r²SCAN's mean miss was 2.55 eV (89%), with every sign right. Most of that miss is from two shifts in SiO₂ between forms of opposite charge, which it made about 2.5 times too large.", "known_error": "In our tests in r²SCAN, a cell about twice as large moved 35 shifts at 16 charged defects by a mean 0.02 eV (1.5% of their mean size) and at most 0.08, and 12 shifts at 6 neutral ones by a mean 0.04 eV (6%) and at most 0.15, at a deep defect in silicon. A cutoff of 600 eV with harder PAW files for the light elements moved 20 shifts by a mean 0.01 eV (0.7%). Like atoms' core levels in the perfect cells differ by up to 0.04 eV, and mostly by under 0.01, so a shift of under 0.1 eV means little. Searching 47 defects again, with three times the random moves, found a state that was over 0.1 eV lower at 5 of their 154 stable charges (3%), all in oxides.", "notes": ["Bi's own line isn't given, as this defect is the reference for Bi's other forms in this crystal.", "In our tests on a few gas molecules, the frozen core of this PAW file for Si made Si 2p shifts about 10% larger than all-electron ΔSCF's in PySCF with bonds to F or Cl, and about 20% with bonds to O."], "lines": [{"line": "N 1s", "atom": "N3", "which": "the N whose bonds the defect changes most, or one of several such, which is on or near a site of its own, 1.9 Å from the nearest part of the defect", "neighbours_in_r²SCAN": "2 Si at 1.70 Å and 1 Bi at 2.18 Å", "Bader_charge_in_r²SCAN_e": -2.06, "against": "the line of N on the same kind of site in the perfect crystal", "shift_eV": {"r²SCAN": -1.41, "HSE06": -1.4, "PBEsol": -1.35}, "shift_from_the_mean_line_of_all_its_sites_eV": {"r²SCAN": -1.31, "HSE06": -1.3, "PBEsol": -1.25}, "agreement_between_methods": "The three methods agree on the sign. They span 0.06 eV, or 4% of their mean size.", "parts_in_r²SCAN_eV": {"initial_state": -0.94, "screening": -0.47}, "alignment_and_images_included_in_r²SCAN_eV": -0.31, "reference_sites_in_r²SCAN": [{"is_this_atom's": true, "share": 0.75, "neighbours": "3 Si at 1.73 to 1.74 Å", "Bader_charge_e": -2.31, "shift_from_the_mean_eV": 0.1}, {"share": 0.25, "neighbours": "3 Si at 1.73 Å", "Bader_charge_e": -2.31, "shift_from_the_mean_eV": -0.3}]}, {"line": "N 1s", "atom": "N2", "which": "of the N at and around the defect, the one with the largest initial-state shift, which is on or near a site of its own, 1.8 Å from the nearest part of the defect", "neighbours_in_r²SCAN": "2 Si at 1.62 Å", "Bader_charge_in_r²SCAN_e": -2.2, "against": "the line of N on the same kind of site in the perfect crystal", "shift_eV": {"r²SCAN": -3.09, "HSE06": -3.12, "PBEsol": -2.95}, "shift_from_the_mean_line_of_all_its_sites_eV": {"r²SCAN": -3.39, "HSE06": -3.43, "PBEsol": -3.23}, "agreement_between_methods": "The three methods agree on the sign. They span 0.17 eV, or 6% of their mean size.", "parts_in_r²SCAN_eV": {"initial_state": -2.92, "screening": -0.17}, "alignment_and_images_included_in_r²SCAN_eV": -0.3, "reference_sites_in_r²SCAN": [{"share": 0.75, "neighbours": "3 Si at 1.73 to 1.74 Å", "Bader_charge_e": -2.31, "shift_from_the_mean_eV": 0.1}, {"is_this_atom's": true, "share": 0.25, "neighbours": "3 Si at 1.73 Å", "Bader_charge_e": -2.31, "shift_from_the_mean_eV": -0.3}]}, {"line": "Si 2p", "atom": "Si11", "which": "of the Si at and around the defect, the one with the largest initial-state shift, which is on or near a site of its own, 2.9 Å from the nearest part of the defect", "neighbours_in_r²SCAN": "4 N at 1.62 to 1.78 Å", "Bader_charge_in_r²SCAN_e": 3.07, "against": "the line of Si in the perfect crystal", "shift_eV": {"r²SCAN": -1.51, "HSE06": -1.52, "PBEsol": -1.44}, "agreement_between_methods": "The three methods agree on the sign. They span 0.08 eV, or 5% of their mean size.", "parts_in_r²SCAN_eV": {"initial_state": -1.5, "screening": -0.01}, "alignment_and_images_included_in_r²SCAN_eV": -0.28, "reference_sites_in_r²SCAN": [{"neighbours": "4 N at 1.73 to 1.74 Å", "Bader_charge_e": 3.08}]}], "structure_in_r²SCAN": {"shape": "One Bi lies between the sites, with 4 N at 2.15 to 2.54 Å. A 4-fold site of Si is empty, 1.84 Å from the Bi.", "largest_force_eV_per_Å": 0.02, "nearest_and_most_shifted_atoms": {"columns": "atom, x, y and z (Å from the defect's middle), Bader charge (e), and initial-state shift (eV; N 1s and Si 2p) from its own site in the perfect crystal, or for one of the defect's own atoms from its reference", "rows": ["Bi1 0.766 0.506 -0.001 +1.57 –", "N2 -2.428 -1.210 0.001 -2.20 -2.92", "N3 0.269 -0.930 1.562 -2.06 -0.94", "N4 0.269 -0.930 -1.563 -2.06 -0.94", "N5 -1.172 1.429 -0.001 -2.07 -1.07", "N6 2.545 -1.304 0.001 -2.29 +0.04", "Si7 -0.735 -0.494 2.858 +3.08 -0.59", "Si8 -0.736 -0.493 -2.859 +3.08 -0.59", "Si9 1.733 -1.785 -1.520 +3.08 -0.52", "Si10 1.735 -1.785 1.522 +3.08 -0.52", "Si11 -2.553 -2.826 0.002 +3.07 -1.50", "Si12 -3.679 -0.176 0.002 +3.07 -1.47", "Si13 -1.101 2.261 1.467 +3.08 -0.65", "Si14 -1.101 2.262 -1.468 +3.08 -0.65", "N15 0.397 3.199 1.456 -2.31 -0.14", "N16 0.397 3.200 -1.459 -2.31 -0.14", "N17 -0.986 -3.640 0.002 -2.31 -0.76", "N18 -5.213 -1.098 0.003 -2.32 -0.83"]}, "primitive_cell_Å": ["0.0000 0.0000 -2.9061", "3.8027 -6.5865 0.0000", "-7.6055 0.0000 0.0000"], "supercell_matrix": [[0, 2, 1], [0, 1, -1], [-4, -1, 0]], "nearest_image_Å": 13.2}, "run_times": ["r²SCAN relaxation in VASP, with core levels and a triplet's single point (168 atoms): 843 s on 16 vCPUs (AMD EPYC).", "r²SCAN relaxation of the perfect cell in VASP, with core levels and Bader charges (168 atoms): 447 s on 16 vCPUs (AMD EPYC).", "r²SCAN single point in VASP, and its Bader charges in critic2, 2 runs (168 atoms): 224 to 265 s each on 16 vCPUs (AMD EPYC).", "r²SCAN single points without a core hole and with each, in VASP, from a semilocal warm-up, 3 runs (168 atoms): 382 to 1,035 s each on 16 vCPUs (AMD EPYC).", "HSE06 single point without a core hole, in VASP, from a semilocal warm-up, 2 runs (168 atoms): 684 to 1,034 s each on 16 vCPUs (AMD EPYC, Intel Xeon).", "HSE06 single point with a core hole, in VASP, from a semilocal warm-up, 6 runs (168 atoms): 758 to 1,108 s each on 16 vCPUs (AMD EPYC, Intel Xeon).", "PBEsol single points without a core hole and with each, in VASP, from a semilocal warm-up, 3 runs (168 atoms): 148 to 819 s each on 16 vCPUs (AMD EPYC, Intel Xeon).", "PBEsol single point without a core hole, in VASP, from a semilocal warm-up (168 atoms): 168 s on 16 vCPUs (AMD EPYC)."]}